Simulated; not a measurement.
{"formula": "CaTi2O4", "space_group": "Cmcm", "property": "phonon spectrum", "method": {"name": "harmonic phonons by finite displacements in r²SCAN+U", "program": "The DFT code for the forces and phonopy 4.13 for the interpolation, with our own scripts for the force constants and sums", "known_error": "In our tests of r²SCAN on magnetic insulators, mostly with a U, the highest optical frequency at Γ, without any longitudinal shift, was typically 1% from the measured one and at worst 35% (17 crystals), and the entropy, which lacks the spins' part, up to 22% too low (4)."}, "notes": ["The force constants are from frozen waves at 12 distinct wavevectors, on a superlattice that is at least 10 Å across. One 10.5 Å across wasn't run, since it might have passed our limits on one calculation's memory, time or number of runs.", "Its magnetic state has less symmetry than its space group, as has any distortion that comes with it, which can split modes, and where it makes two kinds of one named point, the softer is listed.", "The LO–TO splitting is from Born charges and ε∞ found by perturbation theory with PBEsol+U, on the crystal as relaxed in PBEsol+U, with a U of 4 eV on Ti, so the longitudinal modes and the highest frequency are less sure than the rest.", "The optical frequencies at Γ are without the shift of the longitudinal modes.", "The sums over the modes are given whether or not the crystal survives to each temperature, and leave out anharmonicity, thermal expansion and the spins' part.", "An instability between the calculated wavevectors could be missed, as could a weak one to a uniform strain.", "The Debye temperature is that of a Debye spectrum with the same mean frequency, and can lie far from the usual one, which rests on the sound waves.", "The dispersion's lines are in the reciprocal axes of the conventional cell, and run from Γ up to the wave that doubles the primitive cell. A point with * is interpolated, which is least sure for the lowest branches, and can make a real mode imaginary. At ζ = 0 the longitudinal modes have their shift for that direction. The moments make some equivalent directions unlike. Each line is only one of those, and its indices don't say which.", "Wavevectors q are in the reciprocal axes of the conventional cell. After ≡ comes the shortest equivalent one.", "The remaining notes are on the crystal's structure and ground state.", "r²SCAN+U can choose the wrong magnetic order, or give one to a crystal that really has none.", "A U can give moments to a compound with one d electron that really has none, as it does the metal SrVO₃, and VO₂, whose ions really pair."], "caution": "The crystal's structure or ground state is in some doubt; see the notes after the results.", "structure": {"cell": {"a": 3.094, "b": 10.025, "c": 9.986}, "sites": [["Ca", "4c", 0, 0.1142, 0.25], ["Ti", "8f", 0, 0.368, 0.0678], ["O", "4a", 0, 0, 0], ["O", "4c", 0, 0.4408, 0.25], ["O", "8f", 0, 0.2722, 0.6072]], "relaxed_in": "r²SCAN+U (U = 1.4 eV on Ti)", "starting_structure": "a measured one from the Crystallography Open Database"}, "values": {"has_imaginary_modes": false, "highest_frequency_cm-1": 746, "optical_frequencies_at_gamma_cm-1": [109, 110, 172, 186, 192, 199, 209, 212, 224, 229, 258, 269, 304, 311, 322, 325, 331, 364, 369, 372, 379, 383, 393, 415, 419, 428, 430, 440, 442, 447, 452, 474, 485, 502, 536, 586, 636, 665, 726], "highest_longitudinal_frequency_at_gamma_cm-1": 738, "frequencies_at_zone_boundary_cm-1": {"q = (0, 0, 1/2)": [71, 71, 76, 76, 137, 137, 188, 188, 198, 198, 227, 227, 258, 258, 283, 283, 319, 319, 328, 328, 359, 359, 378, 378, 398, 398, 417, 417, 441, 441, 442, 442, 450, 450, 493, 493, 560, 560, 641, 641, 746, 746], "q = (1, 0, 1/2) ≡ (0, 1, 1/2)": [119, 119, 159, 159, 167, 167, 172, 172, 174, 174, 197, 197, 242, 242, 275, 275, 294, 294, 323, 323, 346, 346, 392, 392, 417, 417, 426, 426, 432, 432, 454, 454, 471, 471, 496, 496, 585, 585, 617, 617, 676, 676], "q = (1, 0, 0) ≡ (0, 1, 0)": [128, 130, 143, 159, 160, 166, 173, 175, 178, 186, 186, 201, 224, 239, 244, 269, 300, 323, 324, 332, 356, 362, 387, 398, 413, 424, 424, 428, 429, 430, 442, 451, 455, 469, 494, 506, 561, 594, 606, 654, 663, 674], "q = (1/2, 1/2, 0)": [152, 169, 171, 190, 195, 217, 219, 225, 242, 244, 245, 262, 280, 285, 294, 308, 313, 338, 345, 355, 367, 375, 383, 394, 400, 407, 416, 419, 430, 430, 434, 436, 447, 471, 472, 485, 486, 496, 566, 591, 598, 634], "q = (1/2, 1/2, 1/2)": [160, 160, 179, 179, 207, 207, 220, 220, 245, 245, 255, 255, 279, 279, 302, 302, 327, 327, 357, 357, 365, 365, 386, 386, 398, 398, 422, 422, 436, 436, 438, 438, 458, 458, 467, 467, 517, 517, 555, 555, 626, 626]}, "dispersion_cm-1": {"(ζ, 0, 0)": {"ζ = 0": [0, 0, 0, 109, 110, 172, 186, 192, 201, 209, 212, 224, 229, 258, 269, 304, 311, 322, 331, 344, 364, 369, 372, 379, 393, 415, 419, 428, 429, 436, 440, 447, 452, 474, 485, 502, 536, 586, 636, 637, 665, 726], "ζ = 1/2*": [150, 165, 172, 192, 203, 210, 225, 231, 241, 244, 246, 266, 267, 285, 288, 296, 338, 340, 346, 364, 375, 379, 383, 384, 389, 409, 410, 424, 427, 429, 430, 432, 449, 475, 476, 480, 480, 499, 571, 590, 597, 636], "ζ = 1": [128, 130, 143, 159, 160, 166, 173, 175, 178, 186, 186, 201, 224, 239, 244, 269, 300, 323, 324, 332, 356, 362, 387, 398, 413, 424, 424, 428, 429, 430, 442, 451, 455, 469, 494, 506, 561, 594, 606, 654, 663, 674]}, "(0, ζ, 0)": {"ζ = 0": [0, 0, 0, 109, 110, 172, 186, 192, 199, 209, 222, 224, 229, 258, 271, 304, 311, 322, 325, 331, 364, 372, 379, 383, 393, 415, 419, 426, 429, 440, 442, 447, 452, 474, 485, 502, 535, 586, 621, 636, 682, 726], "ζ = 1/2*": [80, 92, 124, 134, 137, 149, 163, 178, 196, 198, 213, 213, 222, 235, 277, 284, 312, 323, 328, 338, 353, 369, 379, 390, 407, 415, 418, 432, 434, 436, 448, 450, 454, 468, 474, 504, 558, 591, 610, 645, 669, 703], "ζ = 1": [128, 130, 143, 159, 160, 166, 173, 175, 178, 186, 186, 201, 224, 239, 244, 269, 300, 323, 324, 332, 356, 362, 387, 398, 413, 424, 424, 428, 429, 430, 442, 451, 455, 469, 494, 506, 561, 594, 606, 654, 663, 674]}, "(0, 0, ζ)": {"ζ = 0": [0, 0, 0, 109, 115, 172, 186, 199, 209, 212, 224, 229, 244, 258, 269, 305, 311, 322, 325, 331, 364, 369, 372, 379, 383, 393, 415, 428, 429, 440, 442, 447, 452, 454, 485, 502, 536, 586, 620, 665, 726, 738], "ζ = 1/4*": [37, 39, 71, 98, 104, 178, 189, 190, 196, 207, 225, 228, 251, 253, 283, 291, 318, 319, 326, 330, 361, 362, 374, 382, 392, 395, 413, 426, 432, 440, 442, 448, 450, 451, 487, 499, 543, 577, 627, 656, 736, 743], "ζ = 1/2": [71, 71, 76, 76, 137, 137, 188, 188, 198, 198, 227, 227, 258, 258, 283, 283, 319, 319, 328, 328, 359, 359, 378, 378, 398, 398, 417, 417, 441, 441, 442, 442, 450, 450, 493, 493, 560, 560, 641, 641, 746, 746]}}, "density_of_states": {"bin_width_cm-1": 40, "percent_of_modes": [0, 0, 2, 5, 9, 9, 8, 7, 9, 9, 13, 11, 4, 2, 4, 4, 2, 1, 0]}, "mean_frequency_cm-1": 358, "mean_frequency_by_element_cm-1": {"Ca": 240, "Ti": 282, "O": 425}, "debye_temperature_of_the_mean_frequency_K": 686, "widest_gap_cm-1": 0, "zero_point_energy_meV_per_atom": 66.5, "vibrational_free_energy_meV_per_atom": {"50 K": 66, "100 K": 66, "200 K": 59, "298 K": 46, "600 K": -33, "1000 K": -192}, "vibrational_entropy_J_per_K_mol_atoms": {"50 K": 0.4, "100 K": 2.7, "200 K": 9.9, "298 K": 16.8, "600 K": 31.9, "1000 K": 44.1}, "isochoric_heat_capacity_J_per_K_mol_atoms": {"50 K": 1.3, "100 K": 6.2, "200 K": 14.9, "298 K": 19.3, "600 K": 23.3, "1000 K": 24.3}, "isochoric_specific_heat_at_298_K_J_per_g_K": 0.675, "mean_on_site_force_constant_N_per_m": {"Ca": 155, "Ti": 263, "O": 185}, "rms_displacement_along_one_axis_at_298_K_Å": {"Ca": 0.072, "Ti": 0.06, "O": 0.071}, "rms_displacement_along_one_axis_at_0_K_Å": {"Ca": 0.045, "Ti": 0.039, "O": 0.053}, "rms_displacement_by_axis_at_298_K_Å": {"Ca": {"a": 0.061, "b": 0.073, "c": 0.079}, "Ti": {"a": 0.062, "b": 0.059, "c": 0.061}, "O": {"a": 0.07, "b": 0.071, "c": 0.072}}}, "ground_state": {"method": "r²SCAN+U", "program": "dft", "energy_above_hull_meV_per_atom": 0, "magnetic_order": "antiferromagnetic"}, "notes_on_the_results": {"notes": ["The zone's boundary is listed only where a wave doubles the cell. The softest mode there has 56% of its kinetic energy on Ti, 28% on O and 15% on Ca, and moves the atoms mostly along a.", "The spectrum has no gap wider than 6 cm⁻¹.", "The forces are those of its calculated antiferromagnetic order at 0 K.", "The remaining notes are on the crystal's structure and ground state.", "Only estimates put some other structures of this formula higher, so one may still be lower. They rest on stored DFT results in the DFT code's r²SCAN+U+rVV10, shifted by a fit to the scale of the DFT code's r²SCAN+U. Only the shift depends on structures that a learned potential relaxed.", "The lowest calculated mixture of competing phases rests on the fitted energy of Ti, with which that metal's compounds are usually off by 0.1 eV for each of its atoms, and seldom by over 0.3. Alloys and other metal-rich compounds of Ti are left out in r²SCAN+U, and one of them might lower the mixture."]}, "run_times": {"this_property": ["r²SCAN+U single point, 156 runs (spin-polarised): from 23 s (28 atoms, 96 k-points) to 3.8 min (56 atoms, 48 k-points) on 16 vCPUs, summing to 3.9 h.", "PBEsol+U single point, 2 runs (28 atoms, 40 k-points, spin-polarised): 18 to 19 s each on 4 vCPUs (AMD EPYC).", "PBEsol+U single point (28 atoms, 126 k-points, spin-polarised): 17 s on 16 vCPUs (AMD EPYC).", "PBEsol+U search for the lowest filling of the orbitals (28 atoms, 12 k-points, spin-polarised, light settings): 2.2 min on 4 vCPUs (AMD EPYC).", "PBEsol+U relaxation (28 atoms, 40 k-points, spin-polarised, 5 steps): 16 s on 16 vCPUs (AMD EPYC).", "PBEsol+U single point with band energies, 2 runs (28 atoms, 126 k-points, spin-polarised): 17 s (bands at 20 k-points) and 38 s (bands at 95 k-points) on 16 vCPUs (AMD EPYC).", "PBEsol+U DFPT permittivity and Born charges with their ground state (28 atoms, 48 k-points, 64-point k-mesh for the field's response in a reduced basis, spin-polarised): 5.5 min on 16 vCPUs (AMD EPYC).", "phonopy, phonon spectrum and thermal properties from given force constants (14 atoms): 5 s on 4 vCPUs (AMD EPYC).", "phonopy, phonon density of states from given force constants (14 atoms): 3 s on 4 vCPUs (AMD EPYC).", "phonopy, phonon dispersion from given force constants (14 atoms): 2 s on 4 vCPUs (AMD EPYC).", "Together these used 65 vCPU-hours."]}}